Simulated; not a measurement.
{"formula": "Y3Mg3AuZn2", "space_group": "P-62m", "property": "orbital make-up of the electronic states", "method": {"name": "r²SCAN, with Löwdin's projections of the states", "program": "our DFT code", "known_error": "In our tests on 61 crystals, our DFT code and VASP agreed within 0.05 eV on a centre and 1 point on a share nine times in ten, but another choice of orbitals often changes a share by 10 to 60% of itself, and typically moves a centre by 0.1 eV, or by 0.3 for an early metal's d and 0.7 for a metal's p."}, "notes": ["Our DFT code projects the states on free atoms' orbitals, made orthogonal by Löwdin's method, and our own script averages over energy, so counts and shares are approximate.", "A shell's centre is the mean energy of the middle 80% of its filled states, over all its element's atoms, and its marks are the means around their 10% and 90% points. Its count includes its share of the bonds, so a formally empty shell has one too.", "In our tests against measurement (in arXiv:1505.05245 and arXiv:2007.11150), r²SCAN put the d states of Zn and Cd 1.6 to 3.2 eV too high.", "Energies are from the Fermi level, and states are counted down to −12 eV, or −17 for Y 4d and Zn 3d. A shell may have gaps between its marks, so its centre is a mean and needn't be a level. Weight in a distant band can pull a mark far out, and the centre too.", "Densities of states are of both spins, and are converged to about 5%, except beside narrow peaks and in dips. Those at the Fermi level are averaged over about 0.1 eV, so beside a steep edge they take in its tail.", "The rest of the states lies in shells that aren't named, such as most elements' outer s, or in no orbital, as between the atoms. Most metals' empty p shells aren't projected on, so their neighbours' counts and shares take in part of that weight.", "The d shell of Y is wide enough to take in part of the neighbours' states, so its weight in the filled states and at the Fermi level can be too high.", "These states are calculated without spin–orbit coupling, which would split Au 5d."], "values": {"filled_shells": {"Y 4d": {"electrons_per_atom": 2.5, "centre_eV": -1.43, "lower_mark_eV": -4.6, "upper_mark_eV": -0.1}, "Au 5d": {"electrons_per_atom": 9.7, "centre_eV": -5.1, "lower_mark_eV": -5.5, "upper_mark_eV": -4.7}, "Zn 3d": {"electrons_per_atom": 9.9, "centre_eV": -7.07, "lower_mark_eV": -7.1, "upper_mark_eV": -7.0}}, "states_at_the_fermi_level_per_eV_per_atom": 0.81, "mean_states_per_eV_per_atom_in_ranges_from_the_fermi_level": {"−1.5 to 0 eV": 0.63, "−0.3 to 0 eV": 0.94, "0 to 0.3 eV": 0.65, "0 to 1.5 eV": 0.58}, "shares_at_the_fermi_level_percent": {"Y 4d": 66, "Au 5d": 1, "the rest": 33}, "states_at_the_fermi_level_per_eV_per_atom_of_its_element": {"Y 4d": 1.6, "Au 5d": 0.049, "Zn 3d": 0.014}}, "structure": {"cell": {"a": 7.505, "c": 4.186}, "sites": [["Y", "3f", 0.4113, 0, 0], ["Mg", "3g", 0.7556, 0, 0.5], ["Au", "1a", 0, 0, 0], ["Zn", "2d", "1/3", "2/3", 0.5]], "relaxed_in": "r²SCAN", "starting_structure": "a calculated one from the Open Quantum Materials Database"}, "ground_state": {"method": "r²SCAN", "program": "our DFT code", "energy_above_hull_meV_per_atom": 1, "magnetic_order": "none"}, "notes_on_the_results": {"notes": ["Within 1.5 eV of the Fermi level the density of states, per eV and atom and averaged over about 0.1 eV, is highest (1.12) at the upper end of that range. Within 1.5 eV of the Fermi level it is lowest (0.29) at the lower end of that range."]}, "run_times": {"this_property": ["Our DFT code, r²SCAN single point with density of states (9 atoms, 324 k-points, 1,600-point k-mesh for the density of states): 21 s on 16 vCPUs (AMD EPYC)."]}}